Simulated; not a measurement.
{"formula": "LiBaP", "space_group": "P6_3/mmc", "property": "electronic permittivity and Born charges", "method": {"name": "HSE06 perturbation theory, with the ions held, on the structure from r²SCAN+rVV10", "program": "dft", "known_error": "In our tests of HSE06 on 19 crystals without moments, the electronic permittivity was typically 2% from the measured one, and at worst 35% too low."}, "notes": ["The indices and the reflectance, at normal incidence, hold well below the gap and above the vibrations, and the polarisability is by Clausius and Mossotti's relation. A single permittivity is a mean over directions, and the single index and the reflectance follow from the mean electronic permittivity. The principal indices are listed lowest first, and the birefringence is their spread.", "Tensors have x along a and y in the plane of a and b, and a Born tensor is that of the atom at its site's listed position, with a row for each direction of the field.", "The structure's stability wasn't tested in HSE06.", "The remaining notes are on the crystal's structure and ground state.", "The gap in r²SCAN+rVV10 is typically 20 to 30% too narrow, by our tests."], "caution": "Some of these results are doubtful; see the notes after them.", "structure": {"cell": {"a": 4.501, "c": 8.673}, "sites": [["Li", "2c", "1/3", "2/3", 0.25], ["Ba", "2a", 0, 0, 0], ["P", "2d", "1/3", "2/3", 0.75]], "relaxed_in": "r²SCAN+rVV10", "starting_structure": "a calculated one from the Materials Project"}, "values": {"electronic_permittivity": 7.21, "refractive_index": 2.69, "principal_refractive_indices": [2.615, 2.615, 2.822], "birefringence": 0.207, "reflectance_below_the_gap": 0.209, "electronic_polarisability_Å3_per_formula_unit": 12.3, "electronic_permittivity_tensor": [[6.84, 0, 0], [0, 6.84, 0], [0, 0, 7.96]], "born_charges_e": [{"site": "Li", "mean": 0.88, "tensor": [[0.95, 0, 0], [0, 0.95, 0], [0, 0, 0.73]]}, {"site": "Ba", "mean": 2.61, "tensor": [[2.42, 0, 0], [0, 2.42, 0], [0, 0, 2.99]]}, {"site": "P", "mean": -3.49, "tensor": [[-3.37, 0, 0], [0, -3.37, 0], [0, 0, -3.72]]}]}, "ground_state": {"method": "r²SCAN+rVV10", "program": "dft", "energy_above_hull_meV_per_atom": 0, "magnetic_order": "none"}, "notes_on_the_results": {"notes": ["Where the gap without exact exchange is narrow or closed, as it is here, HSE06's electronic permittivity can be far off."]}, "run_times": {"this_property": ["HSE06 single point (6 atoms, 75 k-points): 9 s on 16 vCPUs (AMD EPYC).", "HSE06 DFPT permittivity and Born charges with their ground state (6 atoms, 75 k-points, 864-point k-mesh for the field's response in a reduced basis, 2,048-point k-mesh for the sum of the electric susceptibility, 18-point k-mesh for the exact exchange in that response): 11 min on 16 vCPUs (AMD EPYC).", "Together these used 3.0 vCPU-hours."]}}